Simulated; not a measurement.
{"formula": "VSbO4", "space_group": "P2_1/c", "property": "magnetic ground state among collinear orders", "method": {"name": "r²SCAN", "program": "dft", "known_error": "On insulators without a U in our tests, it told rightly whether a magnet has a net moment or is an antiferromagnet in 124 of 135, missed measured ordered moments by 0.4 μB on average, and gave an order to 9 of 22 that really have none. Its competing phases and elements may have used any of our builds. Put on one zero, their energies agreed within 0.13 meV per atom in nine of ten, but about one magnetic run in fifty ended in another state."}, "notes": ["The moments are spins alone, and a site's is that within a sphere whose radius is about 0.4 of its atom's shortest bond.", "A label such as O1 counts that element's sites, in the structure's order.", "The values with spin–orbit coupling rest on a further run, with no atom moved and the spins started along c. All the others leave it out."], "caution": "Some of these results are doubtful; see the notes after them.", "values": {"magnetic_order": "antiferromagnetic", "kind_of_order_is_decided_in_this_method": true, "net_moment_μB_per_formula_unit": 0.0, "site_moments_μB": {"V": [1.52, -1.52], "O1": [0.03, -0.03]}, "with_spin_orbit": {"sizes_of_spin_moments_μB": {"V": 1.52}}, "without_it_on_the_same_k_points": {"sizes_of_spin_moments_μB": {"V": 1.52}}, "list_of_orders": [{"order": "the ground state's order (spins opposed in none of the V–V pairs at 3.62 Å, none at 4.62 Å, all at 5.55 Å and none at 5.57 Å)", "energy_meV_per_magnetic_atom": -9.2}, {"order": "parallel spins", "energy_meV_per_magnetic_atom": 0}, {"order": "spins opposed in half of the V–V pairs at 3.62 Å, all at 4.62 Å, all at 5.55 Å and none at 5.57 Å", "energy_meV_per_magnetic_atom": 8.6}, {"order": "spins opposed in half of the V–V pairs at 3.62 Å, all at 4.62 Å, none at 5.55 Å and all at 5.57 Å", "energy_meV_per_magnetic_atom": 9.9}, {"order": "spins opposed in all of the V–V pairs at 3.62 Å, none at 4.62 Å, all at 5.55 Å and none at 5.57 Å", "energy_meV_per_magnetic_atom": 29}]}, "structure": {"cell": {"a": 5.547, "b": 4.618, "c": 5.573, "beta": 112.17}, "sites": [["V", "2a", 0, 0, 0], ["Sb", "2d", 0.5, 0, 0.5], ["O", "4e", 0.1576, 0.194, 0.3535], ["O", "4e", 0.3493, 0.6999, 0.6586]], "relaxed_in": "r²SCAN", "starting_structure": "a calculated one from the Alexandria database"}, "ground_state": {"method": "r²SCAN", "program": "dft", "energy_above_hull_meV_per_atom": 0}, "notes_on_the_results": {"notes": ["By their coarse meshes of k-points, the list's energies can be several meV off.", "Spins are parallel out to 4.62 Å, and opposed in all of the V–V pairs at 5.55 Å and in none at 5.57 Å. The spins form alternating (100) layers, 5.1 Å apart.", "This is the lowest state found from 11 collinear starts. The list's distances and energies, per V, are from rougher runs with fewer k-points, on the structure relaxed from parallel spins. With the full k-points, and relaxed only where that promised a gain, this state lies 9.2 meV per V below parallel spins. Relaxing this order promised next to no gain, so its structure is the one to which the parallel start relaxed. The list leaves out further states, from +10.4 up.", "Without a U, the gap in r²SCAN of a compound with moments on an open d shell can be several times too narrow."]}}